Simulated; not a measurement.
{"formula": "C19H15NO5", "space_group": "P-1", "property": "band gap", "method": {"name": "HSE06, without phonons or spin–orbit coupling, but for the values that name the coupling", "program": "dft", "known_error": "In our tests on crystals of molecules or rare-gas atoms, HSE06's gap was 2 to 4.6 eV narrower than our G₀W₀'s and 3.8 narrower than one measured band gap, though 0.3 above one edge of absorption."}, "notes": ["Coordinates of k are in the reciprocal axes of the conventional cell."], "structure": {"cell": {"a": 8.243, "b": 8.977, "c": 10.557, "alpha": 99.52, "beta": 92.35, "gamma": 102.02}, "sites": [["C", "2i", -0.0038, 0.391, 0.1449], ["C", "2i", 0.0544, 0.0785, 0.7069], ["C", "2i", 0.0686, 0.0532, 0.833], ["C", "2i", 0.1672, 0.1968, 0.6674], ["C", "2i", 0.1939, 0.1466, 0.9206], ["C", "2i", 0.2044, 0.7141, 0.5062], ["C", "2i", 0.2132, 0.5611, 0.4718], ["C", "2i", 0.2816, 0.5867, 0.8445], ["C", "2i", 0.2935, 0.2873, 0.7558], ["C", "2i", 0.3086, 0.2643, 0.8822], ["C", "2i", 0.3213, 0.8283, 0.4638], ["C", "2i", 0.3364, 0.909, 0.1305], ["C", "2i", 0.3334, 0.3537, 0.3526], ["C", "2i", 0.3372, 0.5186, 0.3959], ["C", "2i", 0.4158, 0.5574, 0.7558], ["C", "2i", 0.4484, 0.7904, 0.3924], ["C", "2i", 0.458, 0.635, 0.3587], ["C", "2i", 0.4646, 0.322, 0.2717], ["C", "2i", 0.48, 0.164, 0.2159], ["H", "2i", 0.0192, 0.0407, 0.1385], ["H", "2i", 0.0453, 0.9951, 0.3594], ["H", "2i", 0.0529, 0.6958, 0.9401], ["H", "2i", 0.0632, 0.4971, 0.1166], ["H", "2i", 0.0757, 0.3476, 0.2078], ["H", "2i", 0.1082, 0.7458, 0.5654], ["H", "2i", 0.1246, 0.4691, 0.502], ["H", "2i", 0.1607, 0.2185, 0.5694], ["H", "2i", 0.2058, 0.1271, 1.0187], ["H", "2i", 0.2309, 0.8306, 0.159], ["H", "2i", 0.312, 0.9484, 0.4855], ["H", "2i", 0.3229, 0.9126, 0.028], ["H", "2i", 0.4099, 0.3355, 0.9482], ["H", "2i", 0.4518, 0.8747, 0.1516], ["H", "2i", 0.4619, 0.1204, 0.6398], ["O", "2i", 0.1383, 0.5761, 0.7791], ["O", "2i", 0.2232, 0.2527, 0.3835], ["O", "2i", 0.3068, 0.6091, 0.9605], ["O", "2i", 0.336, 0.0599, 0.2035], ["O", "2i", 0.3901, 0.8669, 0.8193], ["N", "2i", 0.416, 0.4068, 0.7148]], "relaxed_in": "r²SCAN+rVV10", "starting_structure": "a measured one from the Crystallography Open Database"}, "values": {"band_gap_eV": 4.04, "gap_type": "direct", "valence_top_at": "zone-boundary point k = (0.5, 0, −0.5)", "conduction_bottom_at": "zone-boundary point k = (0.5, 0, −0.5)", "least_direct_gap_eV": 4.04, "band_gap_with_spin_orbit_eV": 4.04}, "ground_state": {"method": "r²SCAN+rVV10", "program": "dft", "energy_above_hull_meV_per_atom": 233, "band_gap_eV": 3.28, "magnetic_order": "none"}, "notes_on_the_results": {"notes": ["Spin–orbit coupling doesn't change the gap in r²SCAN on this structure, and so is taken not to change HSE06's.", "The remaining notes are on the crystal's structure and ground state.", "Its volume ends 6% smaller than in the measured structure from which it began. The calculation leaves out thermal and zero-point expansion."]}, "run_times": {"this_property": ["HSE06 single point with band energies (80 atoms, 8 k-points, bands at 5 k-points): 34 s on 32 vCPUs (Intel Xeon).", "r²SCAN single point, 2 runs (80 atoms): 11 s (12 k-points) and 50 s (64 k-points) on 16 vCPUs (Intel Xeon).", "r²SCAN single point with band energies, 3 runs (80 atoms, 12 k-points): from 16 s (bands at 15 k-points) to 64 s (bands at 95 k-points) on 16 vCPUs (Intel Xeon), summing to 2.1 min.", "r²SCAN+SOC single point with band energies (80 atoms, 12 k-points, with a search for the band edges over many further k-points): 2.2 min on 16 vCPUs (Intel Xeon).", "Together these used 1.7 vCPU-hours.", "Of these, the runs added for a study of the band edges with spin–orbit coupling (methods run: r²SCAN, r²SCAN+SOC) used 86 vCPU-minutes.", "A calculation may also rest on runs that weren't added for it."]}}